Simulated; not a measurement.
{"formula": "LaPd9Au3", "space_group": "C2/m", "property": "electric field gradients and quadrupole couplings", "method": {"name": "r²SCAN", "program": "our DFT code", "known_error": "These runs use's own PAW data, which differ from the ground state's."}, "notes": ["The gradients are for atoms at rest. Vzz is the tensor's principal value of largest size. A coupling is the size of eQVzz/h, for the isotope's tabulated quadrupole moment Q (Stone, IAEA, INDC(NDS)-0833, 2021). A site's number counts its element's sites in the structure's order.", "Spin–orbit coupling is left out, which can move the gradients at and beside Au. In our tests it moved some heavy elements' by next to nothing, and Bi's in Bi₂Se₃ by over half."], "caution": "Some of these results are doubtful; see the notes after them.", "structure": {"cell": {"a": 5.379, "b": 12.98, "c": 6.972, "beta": 112.22}, "sites": [["La", "2a", 0, 0, 0], ["Pd", "2d", 0, 0.5, 0.5], ["Pd", "8j", 0.1049, 0.3916, 0.2199], ["Pd", "8j", 0.1772, 0.1747, 0.3525], ["Au", "2c", 0, 0, 0.5], ["Au", "4e", 0.25, 0.25, 0]], "relaxed_in": "r²SCAN", "starting_structure": "a calculated one from the Alexandria database"}, "values": {"sites": {"La": {"Vzz_1e21_V_per_m2": -0.67, "asymmetry": 0.46, "isotope": "139La", "quadrupole_coupling_size_MHz": 3.34, "highest_NQR_line_MHz": 0.7}, "Pd1": {"Vzz_1e21_V_per_m2": -2.93, "asymmetry": 0.96, "isotope": "105Pd", "quadrupole_coupling_size_MHz": 46.8, "highest_NQR_line_MHz": 12.5}, "Pd2": {"Vzz_1e21_V_per_m2": -2.96, "asymmetry": 0.67, "isotope": "105Pd", "quadrupole_coupling_size_MHz": 47.2, "highest_NQR_line_MHz": 13.2}, "Pd3": {"Vzz_1e21_V_per_m2": 2.02, "asymmetry": 0.16, "isotope": "105Pd", "quadrupole_coupling_size_MHz": 32.3, "highest_NQR_line_MHz": 9.65}, "Au1": {"Vzz_1e21_V_per_m2": 12.4, "asymmetry": 0.52, "Vzz_axis": "along c", "isotope": "197Au", "quadrupole_coupling_size_MHz": 164, "highest_NQR_line_MHz": 85.8}, "Au2": {"Vzz_1e21_V_per_m2": 12.6, "asymmetry": 0.71, "Vzz_axis": "at 65° to its shortest bond (to Pd)", "isotope": "197Au", "quadrupole_coupling_size_MHz": 167, "highest_NQR_line_MHz": 90.3}}}, "ground_state": {"method": "r²SCAN", "program": "our DFT code", "energy_above_hull_meV_per_atom": 52, "magnetic_order": "none"}, "notes_on_the_results": {"notes": ["By Löwdin's projections in our DFT code, Au1's d orbitals hold 9.66 electrons, and dxy + dx²−y² − (dxz + dyz)/2 − dz² is −0.02, with z along the axis of Vzz; Au2's d orbitals hold 9.67 electrons, and dxy + dx²−y² − (dxz + dyz)/2 − dz² is −0.02, with z along the axis of Vzz. These counts move charge from anions to cations, so they compare only between sites with like neighbours, and to about 0.03 electron. A positive imbalance makes Vzz more positive, but uneven p orbitals, which aren't counted, often outweigh it.", "The gradient at Pd1, Pd2 and Pd3 is what is left of large parts that cancel. In our repeats of gradients over 0.3 × 10²¹ V/m² that passed our other checks, our DFT code's and VASP's sizes differed by over a quarter at 3 of 36 sites of Pd.", "The gradient at Au1 and Au2 is less sure than the known error says. Those of linear gold(I) were 11 to 38% too small, and those of square-planar gold(III) up to 1.9 mm/s off, most of all where the measured one is near zero.", "At La, Pd1, Pd2 and Pd3, a coarser mesh of k-points may change the gradient by up to a quarter, or by 0.04 × 10²¹ V/m² where it is small.", "Where the asymmetry is near 1, Vzz's sign and axis say little."]}, "run_times": {"this_property": ["Our DFT code, r²SCAN single point with electric field gradients (13 atoms, 900 k-points): 56 s on 16 vCPUs (Intel Xeon).", "Our DFT code, r²SCAN single point with electric field gradients on a coarser k-mesh as a check (13 atoms, 384 k-points): 2.2 min on 4 vCPUs (Intel Xeon).", "Our DFT code, r²SCAN single point (13 atoms, 384 k-points): 33 s on 16 vCPUs (Intel Xeon).", "Together these used 33 vCPU-minutes."]}}